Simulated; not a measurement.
{"formula": "C8H16N4O5", "space_group": "P2_1", "property": "Bader charges", "method": {"name": "r²SCAN+rVV10, with Bader's analysis of the density", "program": "our DFT code", "known_error": "In our tests on over 100 crystals, our DFT code's and VASP's mean charges of an element differed by 0.01 e in the median, and by about 0.3 e at most, in perchlorates, where our DFT code's match a calculation with all the electrons."}, "notes": ["Sites are numbered by element in the order of the structure's list, and are given only where an element's atoms differ by 0.05 e or more.", "A Bader charge is not an oxidation state: in a salt it's usually smaller, and in an alloy it also counts how the atoms share the space.", "Our own script averages the atoms' charges, and gives any maximum of the density on a bond between two like atoms of a non-metal or metalloid to those atoms.", "The remaining notes are on the crystal's structure and ground state.", "In a crystal of molecules, the gap in r²SCAN+rVV10 was typically 35 to 45% narrower than by G₀W₀ in our tests."], "values": {"mean_charges_e": {"C": 0.73, "H": 0.35, "O": -1.27, "N": -1.29}, "charges_of_unlike_sites_e": {"C1": 0.03, "C2": 0.38, "C3": 1.55, "C4": 0.4, "C5": 0.38, "C6": 1.74, "C7": 0.29, "C8": 1.09, "H1": 0.63, "H2": 0.1, "H3": 0.06, "H4": 0.06, "H5": 0.07, "H6": 0.63, "H7": 0.47, "H8": 0.63, "H9": 0.1, "H10": 0.11, "H11": 0.5, "H12": 0.63, "H13": 0.5, "H14": 0.54, "H15": 0.07, "H16": 0.53, "N1": -1.3, "N2": -1.3, "N3": -1.37, "N4": -1.17}, "mean_basin_volumes_Å3": {"C": 7.8, "H": 3.8, "O": 17.3, "N": 13.8}}, "structure": {"cell": {"a": 5.972, "b": 7.171, "c": 12.685, "beta": 100.52}, "sites": [["C", "2a", 0.0224, 0, 0.3401], ["C", "2a", 0.0662, 0.3351, 0.7339], ["C", "2a", 0.1593, 0.574, 0.2167], ["C", "2a", 0.2032, 0.9204, 0.5383], ["C", "2a", 0.205, 0.9465, 0.4311], ["C", "2a", 0.2791, 0.3926, 0.8151], ["C", "2a", 0.3659, 0.5276, 0.1678], ["C", "2a", 0.4534, 0.3686, 0.483], ["H", "2a", 0.0571, 0.6723, 0.9569], ["H", "2a", 0.0651, 0.937, 0.5818], ["H", "2a", 0.0806, 0.1111, 0.2921], ["H", "2a", 0.1208, 0.5583, 0.6283], ["H", "2a", 0.1216, 0.2238, 0.6852], ["H", "2a", 0.1421, 0.2283, 0.9868], ["H", "2a", 0.2213, 0.8466, 0.189], ["H", "2a", 0.2087, 0.9408, 0.9892], ["H", "2a", 0.275, 0.3332, 0.4696], ["H", "2a", 0.3275, 0.549, 0.0813], ["H", "2a", 0.3127, 0.2422, 0.1601], ["H", "2a", 0.4463, 0.848, 0.019], ["H", "2a", 0.4252, 0.8099, 0.8481], ["H", "2a", 0.4899, 0.9255, 0.3498], ["H", "2a", 0.5066, 0.6189, 0.2009], ["H", "2a", 0.4939, 0.3209, 0.2751], ["O", "2a", 0.0471, 0.4522, 0.2514], ["O", "2a", 0.1012, 0.1413, 0.0406], ["O", "2a", 0.2818, 0.3689, 0.9135], ["O", "2a", 0.2968, 0.8333, 0.9713], ["O", "2a", 0.4437, 0.4551, 0.7766], ["N", "2a", 0.113, 0.7578, 0.2171], ["N", "2a", 0.4172, 0.8712, 0.591], ["N", "2a", 0.4259, 0.912, 0.4197], ["N", "2a", 0.4402, 0.3345, 0.1909]], "relaxed_in": "r²SCAN+rVV10", "starting_structure": "a measured one from the Crystallography Open Database"}, "ground_state": {"method": "r²SCAN+rVV10", "program": "our DFT code", "energy_above_hull_meV_per_atom": 121, "magnetic_order": "none"}, "run_times": {"this_property": ["Our DFT code, r²SCAN+rVV10 single point with Bader charges (66 atoms, 72 k-points): 60 s on 16 vCPUs (Intel Xeon)."]}}